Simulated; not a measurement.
{"formula": "UCoP2", "space_group": "P4/nmm", "property": "plasma frequency and Fermi velocity", "method": {"name": "r²SCAN", "program": "The DFT code and BoltzTraP2 26.3.1", "known_error": "In our tests on 28 metals, its plasma frequencies missed the measured ones by 13% in the median and were mostly too high, most of all in the magnets Fe and FeSn, at 1.7 and 2.6 times the measured."}, "notes": ["BoltzTraP2 interpolated the bands from 980 irreducible k-points. The sums over the Fermi surface are at 300 K, without spin–orbit coupling. The plasma frequency is Drude's, unscreened. All electrons are taken to have one mean free path λ, which isn't calculated. Correlations that make electrons heavier are left out.", "In reality an actinide's 5f bands are much changed by spin–orbit coupling and by correlation, which are left out, so these figures are only a rough guide wherever those bands reach the Fermi level.", "These are the figures of the magnetic order that is given, and can change much with that order.", "The remaining notes are on the crystal's structure and ground state.", "r²SCAN puts the magnetic metals Cr, Fe and Co too low in energy beside many of their compounds, so one that has been made can seem unstable, most of all where that element is among its competing phases.", "A partly filled 5f shell has several states in r²SCAN, and a calculation can end in one that is up to 0.1 eV per atom above the lowest, with another gap and another ranking of the magnetic orders. In our tests, r²SCAN's volumes for metals with moments on uranium ran from 4% too small to 7% too large.", "DFT can miss strong correlation in the 5f bands of uranium, so the real states at the Fermi level may be quite different.", "r²SCAN can give a metal moments that are too large, or that the real one lacks, and can choose the wrong order."], "caution": "The crystal's structure or ground state is in some doubt; see the notes after the results.", "structure": {"origin_choice": 2, "cell": {"a": 3.642, "c": 9.704}, "sites": [["U", "2c", 0.25, 0.25, 0.2667], ["Co", "2a", 0.75, 0.25, 0], ["P", "2b", 0.75, 0.25, 0.5], ["P", "2c", 0.25, 0.25, 0.8696]], "relaxed_in": "r²SCAN", "starting_structure": "a calculated one from the Materials Project"}, "values": {"plasma_frequency_eV": 3.26, "rms_fermi_velocity_1e5_m_per_s": 3.31, "resistivity_times_mean_free_path_1e-16_ohm_m2": 23.0, "lowest_plasma_frequency_eV": 1.29, "highest_plasma_frequency_eV": 3.89, "resistivity_times_mean_free_path_along_best_axis_1e-16_ohm_m2": 17.8, "resistivity_times_mean_free_path_along_worst_axis_1e-16_ohm_m2": 55.5, "spin_polarisation_of_current_percent": -63}, "ground_state": {"method": "r²SCAN", "program": "dft", "energy_above_hull_meV_per_atom": 75, "magnetic_order": "ferromagnetic"}, "notes_on_the_results": {"notes": ["The plasma frequency is 3.89 eV in the ab plane and 1.29 along c, with a root mean square of 3.26.", "The resistivity times λ is 17.8 × 10⁻¹⁶ Ω m² in the ab plane and 55.5 along c, with a harmonic mean of 23.0.", "The mean plasma frequency is 1.39 eV for the majority spin and 2.95 eV for the minority spin, which add in squares. In these sums the two spins have 0.52 and 0.08 states per eV and atom, with root-mean-square velocities of 1.52 and 8.21 × 10⁵ m/s. With one relaxation time, the current's spin polarisation is 63%, in favour of the minority spin.", "The remaining notes are on the crystal's structure and ground state.", "Another structure of this formula, one built by analogy with a form of UNiP₂, in space group Pmm2, lies 20 meV per atom below the crystal.", "The ground state's moments on uranium are the spins alone, without the orbital moments that spin–orbit coupling brings. The real moments on uranium, and their order, may be quite different, and in many such metals they vanish."]}, "run_times": {"this_property": ["r²SCAN single point with band energies, 8 runs (8 atoms, 784 k-points, spin-polarised): from 31 s (bands at 72 k-points) to 57 s (bands at 385 k-points) on 16 vCPUs (AMD EPYC), summing to 5.7 min.", "BoltzTraP2, band interpolation and Boltzmann transport, 4 runs (8 atoms, 16 bands): from 8 s (72 irreducible k-points) to 18 s (980 irreducible k-points) on 4 vCPUs (Intel Xeon), summing to 52 s.", "Together these used 94 vCPU-minutes."]}}